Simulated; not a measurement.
{"formula": "WNiP8", "space_group": "P-31c", "property": "plasma frequency and Fermi velocity", "method": {"name": "r²SCAN", "program": "The DFT code and BoltzTraP2 26.3.1", "known_error": "In our tests on 28 metals, its plasma frequencies missed the measured ones by 13% in the median and were mostly too high, most of all in the magnets Fe and FeSn, at 1.7 and 2.6 times the measured."}, "notes": ["BoltzTraP2 interpolated the bands from 553 irreducible k-points. The sums over the Fermi surface are at 300 K, without spin–orbit coupling. The plasma frequency is Drude's, unscreened. All electrons are taken to have one mean free path λ, which isn't calculated. Correlations that make electrons heavier are left out."], "structure": {"cell": {"a": 6.231, "c": 8.758}, "sites": [["W", "2c", "1/3", "2/3", 0.25], ["Ni", "2b", 0, 0, 0], ["P", "4f", "1/3", "2/3", 0.5369], ["P", "12i", 0.0451, 0.3204, 0.6532]], "relaxed_in": "r²SCAN", "starting_structure": "a calculated one from the Materials Project"}, "values": {"plasma_frequency_eV": 1.67, "rms_fermi_velocity_1e5_m_per_s": 3.08, "resistivity_times_mean_free_path_1e-16_ohm_m2": 60.0, "lowest_plasma_frequency_eV": 1.56, "highest_plasma_frequency_eV": 1.89, "resistivity_times_mean_free_path_along_best_axis_1e-16_ohm_m2": 53.3, "resistivity_times_mean_free_path_along_worst_axis_1e-16_ohm_m2": 63.9}, "ground_state": {"method": "r²SCAN", "program": "dft", "energy_above_hull_meV_per_atom": 15, "magnetic_order": "none"}, "notes_on_the_results": {"notes": ["The plasma frequency is 1.56 eV in the ab plane and 1.89 along c, with a root mean square of 1.67. On their own k-mesh, these sums have 0.17 states per eV and atom at the Fermi level.", "The resistivity times λ is 63.9 × 10⁻¹⁶ Ω m² in the ab plane and 53.3 along c, with a harmonic mean of 60.0."]}, "run_times": {"this_property": ["r²SCAN single point with band energies, 7 runs (20 atoms, 245 k-points): from 12 s (bands at 40 k-points) to 33 s (bands at 320 k-points) on 16 vCPUs (AMD EPYC), summing to 2.7 min.", "BoltzTraP2, band interpolation and Boltzmann transport, 4 runs (20 atoms, 4 bands): from 2 s (40 irreducible k-points) to 4 s (553 irreducible k-points) on 4 vCPUs (AMD EPYC), summing to 10 s.", "Together these used 44 vCPU-minutes."]}}